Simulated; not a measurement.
{"formula": "C12H10Br2CdN4S2", "space_group": "C2/c", "property": "band gap under pressure", "method": {"name": "r²SCAN+rVV10, from cells of slightly less and more volume with the shape and atoms relaxed, at 0 K", "program": "dft", "known_error": "In our tests of r²SCAN on nine mostly stiff crystals without moments, the gap's dE/d ln V was on average 1.0 eV from the measured one and its dE/dP 7 meV per GPa, though a soft crystal's error per GPa can be many times that."}, "notes": ["Its molecules, chains or layers are only weakly bound to one another, so the modulus, and any slope per GPa, is rough.", "The remaining notes are on the crystal's structure and ground state.", "The gap in r²SCAN+rVV10 is typically 20 to 30% too narrow, by our tests."], "caution": "Some of these results are doubtful; see the notes after them.", "structure": {"cell": {"a": 11.811, "b": 18.169, "c": 7.158, "beta": 99.22}, "sites": [["Cd", "4e", 0, 0.0511, 0.25], ["C", "4e", 0, 0.5498, 0.25], ["C", "4e", 0, 0.6309, 0.25], ["C", "8f", 0.097, 0.4345, 0.2298], ["C", "8f", 0.0999, 0.2541, 0.7999], ["C", "8f", 0.099, 0.4896, 0.7279], ["C", "8f", 0.1023, 0.3298, 0.8001], ["C", "8f", 0.1411, 0.2124, 0.3209], ["N", "4e", 0, 0.3992, 0.25], ["N", "4e", 0, 0.781, 0.25], ["N", "8f", 0.1317, 0.267, 0.2325], ["H", "4e", 0, 0.3422, 0.25], ["H", "4e", 0, 0.8375, 0.25], ["H", "8f", 0.1698, 0.4001, 0.2156], ["H", "8f", 0.1753, 0.2202, 0.8366], ["H", "8f", 0.1778, 0.4624, 0.7074], ["H", "8f", 0.1835, 0.3573, 0.8439], ["S", "8f", 0.1568, 0.1361, 0.4459], ["Br", "8f", 0.1319, 0.0595, 0.948]], "relaxed_in": "r²SCAN+rVV10", "starting_structure": "a measured one from the Crystallography Open Database"}, "values": {"gap_slope_with_pressure_meV_per_GPa": 44.6, "gap_slope_with_log_volume_eV": -0.85, "least_direct_gap_slope_with_log_volume_eV": -1.02, "hydrostatic_bulk_modulus_GPa": 19.0}, "ground_state": {"method": "r²SCAN+rVV10", "program": "dft", "energy_above_hull_meV_per_atom": 236, "band_gap_eV": 1.48, "magnetic_order": "none"}, "notes_on_the_results": {"notes": ["With 2% less and more volume (steps of 0.02 in ln V), and the shape and atoms relaxed, the pressure changes by +0.41 and −0.35 GPa, which is a bulk modulus of 19.0 GPa. Each 1% of volume changes a by 0.26%, b by 0.09% and c by 0.63%, and the angles too.", "The r²SCAN+rVV10 gap changes by +16 meV when squeezed and by −18 meV when stretched, so dE/d ln V is −0.85 eV and dE/dP is 44.6 meV per GPa.", "The least direct gap changes by +20 meV when squeezed and by −21 meV when stretched, so its dE/d ln V is −1.02 eV and its dE/dP is 53.7 meV per GPa.", "A slope of under 1 eV in the volume is within the method's error, so even its sign is unsure."]}, "run_times": {"this_property": ["r²SCAN+rVV10 relaxation in a fixed cell, 9 runs (62 atoms, 60 k-points): from 25 s (1 step) to 73 s (6 steps) on 16 vCPUs (AMD EPYC), summing to 7.3 min.", "r²SCAN+rVV10 single point with band energies, 3 runs (62 atoms, 16 k-points): from 17 s (bands at 39 k-points) to 20 s (bands at 34 k-points) on 16 vCPUs (AMD EPYC), summing to 55 s.", "Together these used 2.2 vCPU-hours."]}}